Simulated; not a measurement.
{"formula": "W2Pd9Cu", "space_group": "P4/mmm", "property": "relaxed structure and formation energy", "method": {"name": "r²SCAN", "program": "dft", "known_error": "On alloys and other crystals with few anions or none in our tests, it missed measured formation enthalpies by 0.05 eV per atom and volumes by 1.5% on average. Its competing phases and elements may have used any of our builds. Put on one zero, their energies agreed within 0.13 meV per atom in nine of ten, but about one magnetic run in fifty ended in another state."}, "notes": ["A learned potential took the relaxation's first steps, and DFT finished it. No distortion of lower symmetry was looked for, except any that an order of spins or orbitals brings, so the crystal may be unstable against one.", "The values with spin–orbit coupling rest on a further run, with no atom moved and the spins started along c. All the others leave it out.", "The hull is built from a list of measured and predicted phases of these elements, in the same method. Most of those were relaxed by a learned potential and then loosely by DFT, which in a few left the potential's cell as it was.", "In our tests the cohesive energies of 22 transition metals missed by 0.4 eV per atom on average, and a compound carries its elements' errors in proportion.", "The states at the Fermi level are averaged over about 0.1 eV.", "A label such as Pd1 counts that element's sites, in the structure's order.", "The formation energy is relative to bcc W, fcc Pd (ferromagnetic in r²SCAN, unlike the real metal; the moments lower that metal by about 10 meV per Pd atom) and fcc Cu.", "Our list of phases has no other structure of this formula, so none was compared."], "caution": "Some of these results are doubtful; see the notes after them.", "structure": {"cell": {"a": 3.885, "c": 11.669}, "sites": [["W", "2g", 0, 0, 0.3224], ["Pd", "1c", 0.5, 0.5, 0], ["Pd", "2e", 0, 0.5, 0.5], ["Pd", "2h", 0.5, 0.5, 0.3361], ["Pd", "4i", 0, 0.5, 0.1688], ["Cu", "1a", 0, 0, 0]], "relaxed_in": "r²SCAN", "before_relaxation": {"source": "a calculated one from the Alexandria database", "space_group": "P4/mmm", "cell": {"a": 3.929, "c": 11.781}, "sites": [["W", "2g", 0, 0, 0.323], ["Pd", "1c", 0.5, 0.5, 0], ["Pd", "2e", 0, 0.5, 0.5], ["Pd", "2h", 0.5, 0.5, 0.336], ["Pd", "4i", 0, 0.5, 0.1693], ["Cu", "1a", 0, 0, 0]]}}, "values": {"formation_energy_eV_per_atom": -0.007, "energy_above_hull_meV_per_atom": 94, "cohesive_energy_eV_per_atom": 4.73, "band_gap_eV": 0.0, "states_at_fermi_level_per_eV_per_atom": 0.62, "unenhanced_sommerfeld_coefficient_mJ_per_K2_per_mol_of_atoms": 1.46, "density_g_per_cm3": 13.1, "volume_Å3_per_atom": 14.68, "magnetic_order": "antiferromagnetic", "kind_of_order_is_decided_in_this_method": false, "net_moment_μB_per_formula_unit": 0.0, "formation_energy_with_spin_orbit_eV_per_atom": -0.006, "band_gap_with_spin_orbit_eV": 0.0, "states_at_fermi_level_with_spin_orbit_per_eV_per_atom": 0.76, "dimensions_of_bonding": 3, "is_polar": false, "nearest_neighbours_Å": {"W–Pd": 2.64, "Pd–Pd": 2.73, "Pd–Cu": 2.75}, "neighbours": {"W": "12 Pd (4 at 2.64, 4 at 2.75 and 4 at 2.84 Å) [cuboctahedron]", "Pd1": "4 Cu at 2.75 Å and 8 Pd at 2.77 Å [cuboctahedron]", "Pd2": "8 Pd (4 at 2.73 and 4 at 2.75 Å) and 4 W at 2.84 Å [cuboctahedron]", "Pd3": "8 Pd (4 at 2.73 and 4 at 2.75 Å) and 4 W at 2.75 Å [cuboctahedron]", "Pd4": "2 W at 2.64 Å, 8 Pd (6 at 2.75 and 2 at 2.77 Å) and 2 Cu at 2.77 Å [cuboctahedron]", "Cu": "12 Pd (4 at 2.75 and 8 at 2.77 Å) [cuboctahedron]"}, "shortest_distances_of_other_pairs_Å": {"W–Cu": 3.76, "W–W": 3.89, "Cu–Cu": 3.89}, "lowest_mixture_of_other_formulas": [{"formula": "WPd8", "space_group": "I4/mmm", "share_of_atoms": 0.75, "formation_energy_eV_per_atom": -0.107, "structure_is_from": "Alexandria"}, {"formula": "PdCu", "space_group": "Pm-3m", "share_of_atoms": 0.167, "formation_energy_eV_per_atom": -0.124, "structure_is_from": "the Materials Project"}, {"formula": "W", "share_of_atoms": 0.083}], "energy_above_that_mixture_meV_per_atom": 94}, "notes_on_the_results": {"notes": ["The magnetic order is undecided, since the lowest states are too close to rank with confidence. DFT often gives a metal weak moments that the real one lacks, so this one's may not be real.", "The moments vanish in a run with spin–orbit coupling, so the magnetic order that is given may exist only without it."]}, "run_times": {"relaxation_and_ground_state": ["The learned potential PET-MAD, first guess at the structure, which DFT may not use (12 atoms): 9 s on 4 vCPUs (AMD EPYC).", "r²SCAN single point, 4 runs (12 atoms): from 16 s (256 k-points, light settings) to 53 s (256 k-points, spin-polarised, light settings) on 4 vCPUs (Intel Xeon), summing to 1.9 min.", "r²SCAN single point, 10 runs (spin-polarised): from 8 s (12 atoms, 648 k-points) to 45 s (24 atoms, 324 k-points) on 16 vCPUs, summing to 3.7 min.", "r²SCAN relaxation (12 atoms, 200 k-points, spin-polarised, 5 steps): 17 s on 16 vCPUs (Intel Xeon).", "r²SCAN single point, 3 runs (24 atoms, 128 k-points, spin-polarised, light settings): 29 to 34 s each on 16 vCPUs (AMD EPYC), summing to 94 s.", "r²SCAN single point with band energies (24 atoms, 324 k-points, bands at 77 k-points, spin-polarised): 67 s on 16 vCPUs (Intel Xeon).", "r²SCAN single point with density of states (24 atoms, 98 k-points, 784-point k-mesh for the density of states, spin-polarised): 22 s on 16 vCPUs (AMD EPYC).", "r²SCAN+SOC single point with density of states, 2 runs (24 atoms, 98 k-points, 784-point k-mesh for the density of states): 4.1 to 7.3 min each on 16 vCPUs (Intel Xeon).", "r²SCAN+SOC single point with density of states (24 atoms, 98 k-points, 784-point k-mesh for the density of states): 34 min on 32 vCPUs (Intel Xeon).", "Together these used 23 vCPU-hours."]}}